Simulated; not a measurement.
{"material": "Hf0.5Zr0.5O2 with Ga on 3.12% of the cation sites, Sc on 3.12% of the cation sites and compensating vacancies on 1.56% of the O sites, stress-free", "series": ["Hf0.5Zr0.5O2 with 1 X on cation sites, 1 Sc on cation sites and 1 anion vacancy, in a cell of 32 formula units, stress-free: the element X changes", "Fluorite oxides with 1 Ga on cation sites, 1 Sc on cation sites and 1 anion vacancy, in a cell of 32 formula units, stress-free: the host changes", "Hf0.5Zr0.5O2 with n Ga on cation sites, n Sc on cation sites and n anion vacancies, in a cell of 32 formula units, stress-free: the number n changes"], "method": "Plane-wave PAW DFT in our DFT code, with static nuclei, in a neutral periodic cell of 32 formula units, Hf15Zr15GaScO63. Structures were searched with the learned potential PET-MAD, which also proposed the steps, and relaxed on r²SCAN+rVV10's forces at the k-point (¼, ¼, ¼). Values in r²SCAN, PBEsol and LDA are each relaxed again in that functional, on its own lattice, and HSE06's are single points on the r²SCAN+rVV10 structures. Energies, gaps and charges are taken on four k-points that include Γ, after a search for lower electronic states, which also tries spin in the main method, and in the others if the gap is narrow. A gap is between the last filled and the first empty level there, a defect's included. The smooth cutoff is centred at 570 eV, or 510 eV in HSE06. The cell's edges are free and its angles held, but for the monoclinic phase's own. The polar phase's long axis is a, its polar and spacer layers alternate along b, and its polar axis is c. Space groups are those of the pure oxides. Each phase was tested for a plateau by relaxing its atoms further, towards 0.001 eV/Å, and then its cell if they moved, and any fall of over 0.5 meV per formula unit was kept. The cations are in one fixed quasi-random arrangement. Coordinations are Hoppe's effective ones, with their weighted bond lengths. PET-MAD tried each compensating vacancy or guest anion on each site in turn, separately in each stress-free phase. The search for the tetragonal phase leans against forms in which Hf and Zr lose their eighth bond, and of two searches for a sevenfold phase, one that keeps it whole is preferred to one that half collapses. Two cells' levels are lined up by the mean electrostatic potential at their O atoms. There is no vibrational, surface or interface energy.", "known_errors": ["The checks against measurements give mean differences, for r²SCAN+rVV10 unless another method is named. Our marks were set beforehand. A value's is in brackets, and changes between compositions or stresses have to be within 50% of their size, with 80% going the right way.", "The polar phase's lattice constants, against measured ones of HfO2 with Ce, Y or Zr and of ZrO2: 0.6% off on 16 values (mark 1%). This met our marks.", "The HSE06 gap, against a film of Hf0.5Zr0.5O2: 6% too high on 1 value (mark 10%). This met our marks.", "The tetragonal phase's energy over the monoclinic's at 0 K, against the heats of that change in hot HfO2 and ZrO2: 28% too high on 2 values (mark 30%); the change is 98% off. This missed our marks.", "Whether the dopants with which one lab found a high remanent polarisation (Y, La, Sr, Ba, Nd, Sm and Er) favour polar over monoclinic HfO2, at 6.25%, more than those with a low one (Al, Ga, In, Mg, Co and Ni): 42 of 42 pairs go the right way. This met our marks. The order within either group wasn't tested.", "Which way HfO2's phases move with more Y, Sr, Ba, Mg or Ce, against experiment: 5 of 6 go the right way. This met our marks. The wrong one is Mg's.", "Other dopants weren't checked, nor the effects of vacancies or strain.", "VASP's r²SCAN+rVV10 differs by 6% on 23 energies (of 36 meV per formula unit on average).", "In undoped crystals, on 33 energies (of 47 meV per formula unit on average), the differences from the RPA are 6% for r²SCAN+rVV10, 33% for r²SCAN, 13% for PBEsol, 35% for LDA and 50% for HSE06.", "A doped cell's stress-free phases are searched twice, the second time harder. So a lower form may remain.", "Another quasi-random arrangement of the dopants changed 84 energies between phases by 24% on average, and 28 meV per formula unit at most."], "energy_over_the_polar_phase_meV_per_formula_unit": {"monoclinic (P2₁/c)": {"r²SCAN+rVV10": -38.0, "r²SCAN": -53.7, "PBEsol": -54.4, "LDA": -42.1, "HSE06": -63.5, "methods_agree_on_the_sign": "yes"}, "antipolar orthorhombic (Pbca)": {"r²SCAN+rVV10": -13.3, "r²SCAN": -9.6, "PBEsol": -10.6, "LDA": -12.2, "HSE06": -6.3, "methods_agree_on_the_sign": "yes"}, "tetragonal (P4₂/nmc)": {"r²SCAN+rVV10": 22.2, "r²SCAN": 24.4, "PBEsol": 21.5, "LDA": 9.0, "HSE06": 24.3, "methods_agree_on_the_sign": "yes"}}, "lowest_of_these": {"r²SCAN+rVV10": "monoclinic", "r²SCAN": "monoclinic", "PBEsol": "monoclinic", "LDA": "monoclinic", "HSE06": "monoclinic"}, "r²SCAN+rVV10_over_the_polar_phase_in_two_other_quasi_random_arrangements_searched_once_meV_per_formula_unit": [{"monoclinic": -41.8, "antipolar": -19.7, "tetragonal": 16.5, "Pbcn": 74.2}, {"monoclinic": -39.2, "antipolar": -14.1, "tetragonal": 22.3, "Pbcn": 88.6}], "changes": {"from": "Hf0.5Zr0.5O2, stress-free", "the monoclinic (P2₁/c) phase's energy over the polar phase's, in meV per formula unit": {"r²SCAN+rVV10": 0.9, "r²SCAN": 2.0, "PBEsol": 2.0, "LDA": 2.1, "HSE06": 2.1, "methods_agree_on_the_sign": "too close to tell"}, "the antipolar orthorhombic (Pbca) phase's energy over the polar phase's, in meV per formula unit": {"r²SCAN+rVV10": 3.5, "r²SCAN": 3.4, "PBEsol": 3.4, "LDA": 3.7, "HSE06": 4.2, "methods_agree_on_the_sign": "yes"}, "the tetragonal (P4₂/nmc) phase's energy over the polar phase's, in meV per formula unit": {"r²SCAN+rVV10": -31.7, "r²SCAN": -32.0, "PBEsol": -29.0, "LDA": -30.2, "HSE06": -29.9, "methods_agree_on_the_sign": "yes"}, "the polar phase's gap, in eV": {"r²SCAN+rVV10": -0.63, "r²SCAN": -0.6, "PBEsol": -0.51, "LDA": -0.54, "HSE06": -0.66, "methods_agree_on_the_sign": "yes"}, "the polar phase's last filled and first empty levels, in eV": {"HSE06": [0.03, -0.62]}}, "phases": {"polar orthorhombic (Pca2₁)": {"search": "PET-MAD relaxed 91 starts, of which 91 kept this phase, and r²SCAN+rVV10 refined 12.", "r²SCAN+rVV10": {"a_b_c_A": [5.238, 5.033, 5.066], "volume_per_cation_site_A3": 33.39, "by_element": {"Ga": {"coordination": 4.4, "bond_A": 1.935, "bader_charge_e": 1.99}, "Hf": {"coordination": 6.7, "bond_A": 2.132, "bader_charge_e": 2.73}, "Zr": {"coordination": 6.6, "bond_A": 2.138, "bader_charge_e": 2.69}, "Sc": {"coordination": 6.5, "bond_A": 2.143, "bader_charge_e": 2.13}, "O": {"coordination": 3.4, "bond_A": 2.128, "bader_charge_e": -1.35}}, "mean_anion_shifts_from_fluorite_A": {"tetragonal_along_a": 0.343, "polar_along_c": 0.264, "antipolar_along_c": 0.259}, "rms_shift_from_the_pure_phase_A": 0.1}, "r²SCAN": {"a_b_c_A": [5.256, 5.044, 5.08]}, "PBEsol": {"a_b_c_A": [5.231, 5.028, 5.059]}, "LDA": {"a_b_c_A": [5.184, 4.991, 5.017]}, "gap_eV": {"r²SCAN+rVV10": 3.95, "r²SCAN": 3.98, "PBEsol": 3.52, "LDA": 3.51, "HSE06": 5.06}, "lowest_sites_found": [{"what": "anion vacancy", "bonded_sites": ["Ga", "Zr", "Zr"], "nearest_dopant_A": 2.1}]}, "monoclinic (P2₁/c)": {"search": "PET-MAD relaxed 91 starts, of which 91 kept this phase, and r²SCAN+rVV10 refined 10.", "r²SCAN+rVV10": {"a_b_c_A": [5.269, 5.116, 5.19], "angles_deg": [90.0, 90.0, 99.4], "volume_per_cation_site_A3": 34.5, "by_element": {"Ga": {"coordination": 5.2, "bond_A": 1.991, "bader_charge_e": 2.0}, "Hf": {"coordination": 6.7, "bond_A": 2.124, "bader_charge_e": 2.72}, "Zr": {"coordination": 6.6, "bond_A": 2.136, "bader_charge_e": 2.68}, "Sc": {"coordination": 6.5, "bond_A": 2.153, "bader_charge_e": 2.12}, "O": {"coordination": 3.4, "bond_A": 2.127, "bader_charge_e": -1.35}}}, "r²SCAN": {"a_b_c_A": [5.3, 5.137, 5.188], "angles_deg": [90.0, 90.0, 99.6]}, "PBEsol": {"a_b_c_A": [5.274, 5.116, 5.179], "angles_deg": [90.0, 90.0, 99.8]}, "LDA": {"a_b_c_A": [5.22, 5.071, 5.145], "angles_deg": [90.0, 90.0, 99.7]}, "gap_eV": {"r²SCAN+rVV10": 4.14, "r²SCAN": 4.15, "PBEsol": 3.63, "LDA": 3.65, "HSE06": 5.28}, "last_filled_and_first_empty_levels'_shifts_from_the_polar_phase_eV": {"HSE06": [0.02, 0.23]}, "lowest_sites_found": [{"what": "anion vacancy", "bonded_sites": ["Ga", "Hf", "Zr"], "nearest_dopant_A": 2.0}]}, "antipolar orthorhombic (Pbca)": {"search": "PET-MAD relaxed 91 starts, of which 91 kept this phase, and r²SCAN+rVV10 refined 14.", "r²SCAN+rVV10": {"a_b_c_A": [5.226, 5.008, 5.068], "volume_per_cation_site_A3": 33.16, "by_element": {"Ga": {"coordination": 5.0, "bond_A": 1.966, "bader_charge_e": 2.0}, "Hf": {"coordination": 6.8, "bond_A": 2.133, "bader_charge_e": 2.73}, "Zr": {"coordination": 6.7, "bond_A": 2.141, "bader_charge_e": 2.68}, "Sc": {"coordination": 6.8, "bond_A": 2.175, "bader_charge_e": 2.14}, "O": {"coordination": 3.4, "bond_A": 2.131, "bader_charge_e": -1.35}}}, "r²SCAN": {"a_b_c_A": [5.236, 5.023, 5.082]}, "PBEsol": {"a_b_c_A": [5.22, 5.003, 5.061]}, "LDA": {"a_b_c_A": [5.18, 4.964, 5.018]}, "gap_eV": {"r²SCAN+rVV10": 4.16, "r²SCAN": 4.21, "PBEsol": 3.7, "LDA": 3.68, "HSE06": 5.29}, "last_filled_and_first_empty_levels'_shifts_from_the_polar_phase_eV": {"HSE06": [-0.12, 0.1]}, "lowest_sites_found": [{"what": "anion vacancy", "bonded_sites": ["Ga", "Zr", "Zr"], "nearest_dopant_A": 2.1}]}, "tetragonal (P4₂/nmc)": {"search": "PET-MAD relaxed 115 starts, of which 115 kept this phase, and r²SCAN+rVV10 refined 18.", "r²SCAN+rVV10": {"a_b_c_A": [5.173, 5.061, 5.071], "volume_per_cation_site_A3": 33.19, "by_element": {"Ga": {"coordination": 4.0, "bond_A": 1.876, "bader_charge_e": 2.0}, "Hf": {"coordination": 6.6, "bond_A": 2.129, "bader_charge_e": 2.73}, "Zr": {"coordination": 6.6, "bond_A": 2.151, "bader_charge_e": 2.69}, "Sc": {"coordination": 6.6, "bond_A": 2.161, "bader_charge_e": 2.13}, "O": {"coordination": 3.3, "bond_A": 2.131, "bader_charge_e": -1.36}}, "rms_shift_from_the_pure_phase_A": 0.21, "share_of_Hf_and_Zr_with_eight_bonds_of_those_that_vacancies_allow": 0.76}, "r²SCAN": {"a_b_c_A": [5.196, 5.073, 5.084]}, "PBEsol": {"a_b_c_A": [5.159, 5.055, 5.067]}, "LDA": {"a_b_c_A": [5.085, 5.014, 5.012]}, "gap_eV": {"r²SCAN+rVV10": 4.6, "r²SCAN": 4.6, "PBEsol": 4.07, "LDA": 4.1, "HSE06": 5.75}, "last_filled_and_first_empty_levels'_shifts_from_the_polar_phase_eV": {"HSE06": [-0.09, 0.6]}, "lowest_sites_found": [{"what": "anion vacancy", "bonded_sites": ["Hf", "Hf", "Hf", "Sc"], "nearest_dopant_A": 2.4}]}, "non-polar orthorhombic (Pbcn)": {"search": "PET-MAD relaxed 91 starts, of which 91 kept this phase, and r²SCAN+rVV10 refined 10.", "not_found": "In r²SCAN+rVV10 it relaxed to a structure nearer to the tetragonal phase. It ended 0.26 Å rms from the pure tetragonal phase, with 1 atom over 0.7 Å from its sites, and 19% of the way to the polar phase. That end lies at +26.6 meV per formula unit from the polar phase."}}, "r²SCAN+rVV10_structure_of_the_polar_phase": {"cell_A": [[10.477, 0.0, 0.0], [0.0, 10.066, 0.0], [0.0, 0.0, 10.132]], "fractional_positions": {"Ga": "0.9979 0.0054 0.0095", "Hf": "0.0151 0.0092 0.4999; 0.9822 0.2362 0.7566; 0.0159 0.5086 0.5008; 0.9898 0.7422 0.2466; 0.2668 0.2445 0.4978; 0.2648 0.7388 0.4948; 0.4837 0.2438 0.2493; 0.4831 0.2456 0.7509; 0.5207 0.5073 0.9987; 0.5160 0.5102 0.4985; 0.4870 0.7401 0.2521; 0.7316 0.0105 0.7487; 0.7635 0.2414 0.9992; 0.7678 0.2423 0.4994; 0.7689 0.7447 0.0001", "Zr": "0.9867 0.2416 0.2475; 0.0171 0.5082 0.0015; 0.9839 0.7458 0.7494; 0.2336 0.0088 0.2482; 0.2389 0.0149 0.7399; 0.2631 0.2436 0.0081; 0.2326 0.5080 0.7470; 0.2720 0.7235 0.0131; 0.5121 0.0089 0.9982; 0.5161 0.0103 0.4968; 0.4811 0.7425 0.7476; 0.7353 0.0093 0.2471; 0.7375 0.5077 0.2500; 0.7354 0.5100 0.7474; 0.7674 0.7426 0.4971", "Sc": "0.2324 0.5038 0.2583", "O": "0.1353 0.1484 0.1329; 0.1163 0.1437 0.3800; 0.1344 0.1507 0.6298; 0.1068 0.0992 0.8852; 0.0661 0.4082 0.1775; 0.1811 0.4102 0.4371; 0.0626 0.4102 0.6849; 0.1814 0.4059 0.9245; 0.1343 0.6393 0.1296; 0.1156 0.6462 0.3775; 0.1332 0.6446 0.6251; 0.1222 0.6548 0.8789; 0.0777 0.9023 0.1509; 0.1806 0.9080 0.4241; 0.0707 0.9102 0.6773; 0.3841 0.1042 0.1254; 0.3668 0.1078 0.3739; 0.3833 0.1087 0.6238; 0.3582 0.1127 0.8738; 0.3199 0.3400 0.1807; 0.4341 0.3408 0.4302; 0.3173 0.3417 0.6777; 0.4353 0.3411 0.9308; 0.3903 0.6068 0.1233; 0.3696 0.6060 0.3746; 0.3828 0.6076 0.6236; 0.3703 0.6019 0.8762; 0.3208 0.8388 0.1801; 0.4329 0.8411 0.4279; 0.3133 0.8422 0.6726; 0.3999 0.8557 0.9195; 0.6322 0.1451 0.1237; 0.6180 0.1474 0.3741; 0.6339 0.1471 0.6253; 0.6093 0.1440 0.8750; 0.5687 0.4107 0.1794; 0.6837 0.4117 0.4331; 0.5656 0.4127 0.6808; 0.6862 0.4117 0.9287; 0.6382 0.6452 0.1247; 0.6184 0.6447 0.3747; 0.6324 0.6467 0.6237; 0.6154 0.6486 0.8759; 0.5678 0.9075 0.1757; 0.6825 0.9108 0.4277; 0.5632 0.9121 0.6798; 0.6761 0.9067 0.9265; 0.8850 0.1028 0.1184; 0.8668 0.1060 0.3740; 0.8848 0.1055 0.6241; 0.8524 0.1144 0.8694; 0.8160 0.3373 0.1788; 0.9318 0.3421 0.4291; 0.8185 0.3391 0.6808; 0.9362 0.3367 0.9328; 0.8866 0.6083 0.1249; 0.8699 0.6075 0.3740; 0.8832 0.6074 0.6243; 0.8677 0.6104 0.8757; 0.8210 0.8413 0.1781; 0.9343 0.8449 0.4231; 0.8171 0.8439 0.6765; 0.9354 0.8509 0.9269"}}, "run_times": ["one phase's search with PET-MAD, and its r²SCAN+rVV10 relaxations in our DFT code, 20 runs (95 atoms): 445 to 4,934 s each on 8 vCPUs (AMD EPYC, AMD EPYC 9755, Intel Xeon).", "tighter r²SCAN+rVV10 relaxations of the phases in our DFT code, 14 runs (95 atoms): 53 to 249 s each on 8 vCPUs (AMD EPYC, Intel Xeon).", "r²SCAN+rVV10 single points in our DFT code, with a search for lower electronic states and Bader charges (95 atoms): 2,263 s on 8 vCPUs (Intel Xeon).", "the phases, bands and saddle relaxed again in r²SCAN, in our DFT code, with steps from PET-MAD (95 atoms): 1,604 s on 8 vCPUs (Intel Xeon).", "tighter r²SCAN relaxations of the phases in our DFT code (95 atoms): 396 s on 8 vCPUs (Intel Xeon).", "r²SCAN single points in our DFT code, with a search for lower electronic states (95 atoms): 2,356 s on 8 vCPUs (Intel Xeon).", "the phases, bands and saddle relaxed again in PBEsol, in our DFT code, with steps from PET-MAD (95 atoms): 1,115 s on 8 vCPUs (Intel Xeon).", "tighter PBEsol relaxations of the phases in our DFT code (95 atoms): 669 s on 8 vCPUs (Intel Xeon).", "PBEsol single points in our DFT code, with a search for lower electronic states (95 atoms): 216 s on 8 vCPUs (Intel Xeon).", "the phases, bands and saddle relaxed again in LDA, in our DFT code, with steps from PET-MAD (95 atoms): 1,840 s on 8 vCPUs (Intel Xeon).", "tighter LDA relaxations of the phases in our DFT code (95 atoms): 122 s on 8 vCPUs (Intel Xeon).", "LDA single points in our DFT code, with a search for lower electronic states (95 atoms): 138 s on 8 vCPUs (Intel Xeon).", "HSE06 single points in our DFT code, with a search for lower electronic states (95 atoms): 3,537 s on 16 vCPUs (Intel Xeon).", "r²SCAN+rVV10 single points in our DFT code, with a search for lower electronic states, 3 runs (95 atoms): 216 to 253 s each on 8 vCPUs (Intel Xeon).", "HSE06 single points in our DFT code, with a search for lower electronic states (95 atoms): 92 s on one H100."]}